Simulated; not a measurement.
{"property": "core-level binding energies and their shifts (XPS)", "surface": "bare Si(100), with buckled dimers (p(2×2))", "species": "XeF2 (xenon difluoride), after a reaction on the surface. It is split into Xe (with no bond to the surface) and 2 × F (bonded to the surface's Si). Within the adsorbate 2 Xe–F bonds opened.", "structure_from": "r²SCAN+rVV10 in our DFT code relaxed it, after a search with a learned potential. That search was for the whole adsorbate and met this product on the way, so other products may lie lower, and the barrier to it wasn't calculated. In that functional it lies at -8.51 eV from the clean slab and the free adsorbate.", "series": ["Core levels of the products of the adsorption of fluorinating gases on bare Si(100), with buckled dimers (p(2×2)), changing the gas", "Core levels of the products of the adsorption of XeF2 on the bare (100) faces of group IV, changing the crystal", "Core levels of the products of the adsorption of XeF2 on Si(100), changing how the surface is ended"], "slab": "The slab was cut from the bulk crystal, with 7 atomic layers and an H-capped back. The lowest 2 layers and their H are held. Here its cell has 56 Si, 16 H, Xe and 2 F in all, on 1.18 nm², which makes 0.85 of the added species per nm². The p(2×2) buckling stands in for the real face's closely related c(4×2).", "definition": "A binding energy is the energy that takes one electron out of that atom's core shell, with the other electrons relaxed and the nuclei held, as in the main line of an X-ray photoelectron spectrum (XPS). It counts from the clean face's vacuum level, with the substrate's own lines held where they are on the clean face, as spectra are aligned in practice. A measured spectrum counts from the sample's Fermi level, and so lies several eV lower, so it's the distances between the lines here, the substrate's included, that compare with one. A shift is this line less the other, so that a positive one is a higher binding energy. Its initial-state part is the change in the depth of the shell's Kohn–Sham level without a hole, and its final-state part is the rest, which is negative where the hole is better screened. Satellites, multiplets and vibrations are left out.", "method": "Plane-wave PAW DFT in VASP 6.6.1, in r²SCAN, HSE06 and PBEsol, all on that one structure, with a cutoff of 450 eV, real-space projectors, Gaussian smearing of 0.05 eV, a shifted 2×2 mesh, and the Coulomb kernel cut off across the vacuum. The PAW files are Si_GW, H, Xe_GW and F. Each energy is the difference of two self-consistent total energies, with and without the hole (ΔSCF). The hole is spherical and has no spin, and the rest of the core is frozen. The runs have no spin. The electron leaves the slab. Our own classical correction turns the thin slab, with a hole in every cell, into a thick solid with one hole. It treats the hole as a charge in a layered dielectric (after Komsa and Pasquarello, Phys. Rev. Lett. 110, 095505, 2013), whose permittivity is the slab's own answer to a field in r²SCAN. With a hole the bands' fillings are held, with few or no empty bands, so VASP's warnings of too few bands and of their order are expected. The energy is minimised until a step gains under 3 meV, or for at most 16 steps (twice, if those still gain over 30), in PBEsol from the ground state's orbitals, and then in each other functional from the last one's. That aims at the state which grows out of the ground state, though where the hole pulls an empty level down, electrons can drift into it. HSE06 took one point of that mesh, plus r²SCAN's change from there to the whole mesh. Charges are Bader's, from critic2, and count the hole's own. They're only a rough guide to a shift, since a hole makes its atom's basin swell, and the border between two atoms of one element moves easily. So a species' gain of Bader electrons overstates what the hole draws from the slab, most of all where its atom is bonded to the surface. A bond here is a distance within about 0.4 Å of the sum of two covalent radii.", "scale": "The calculation gives only differences, so each functional is made to match one measured line of each element, which no shift depends on: F 1s at 694.31 eV in HF gas (as given by Beach, 1985); Xe 3d5/2 at 676.7 eV in Xe gas (as given by Schippers et al., 2014); Si 2p3/2 at 107.1 eV in SiH4 gas (our estimate from the 107.3 eV that Ozaki et al., 2016 give for Si 2p, which we take for the doublet's centre).", "known_errors": "Our lab check was on bare and ended faces of Si, Ge, diamond and SiC, small organic molecules on Si and Ge, and bare III–V faces. r²SCAN missed 31 measured shifts between two lines of one element in one sample by 0.12 eV on average, or 25% of their mean size (HSE06 by 0.12 eV and PBEsol by 0.14 eV), and by 0.6 at most, and had the right sign in 24 of the 25 of 0.2 eV or more. It missed 6 distances between lines of unlike elements by 0.17 eV on average, or 0.06% (HSE06 by 0.16 eV and PBEsol by 0.24 eV), and by 0.3 at most. In a change of those from one species or surface to another it missed by 0.23 eV, or 25% of the changes' mean size. That met our own marks. It had no case like this one, with such a species on this sort of substrate, so these values' errors may be larger. On the molecules by which we chose the PAW files, r²SCAN's shifts differed on average from those of all-electron PySCF, whose whole core relaxes, by 0.03 eV for F (3%; 8 molecules; 0.01 eV in the final-state part alone), 0.04 eV for Xe (1%; 2 molecules; 0.05 eV in the final-state part alone) and 0.18 eV for Si (7%; 6 molecules; 0.11 eV in the final-state part alone). In tests on a few insulators and semiconductors, a line moved by 0.03 eV on average and 0.16 at most with the holes twice as far apart, at the same coverage (21 holes, in PBEsol); by 0.03 eV on average and 0.10 at most with a thicker slab (9 holes, in PBEsol); by 0.01 eV on average and 0.08 at most with a finer k-mesh (15 holes, in PBEsol); by 0.03 eV on average and 0.13 at most with a cutoff of 600 eV and exact projectors (9 holes, in r²SCAN). No shift of a surface species from a free molecule was checked against measurements, and such a one also has the error of the face's vacuum level. The lines are for this coverage, and include the field of the species in the other cells. In three PBEsol tests outside metals, a quarter of the coverage moved a line by 0.14 to 0.37 eV, or 14 to 27% of the species' change to the vacuum level. A line also depends on its structure: bonds 0.02 Å shorter moved one molecule's Hf 4f by 0.22 eV.", "substrate": {"about": "Its own lines are of a hole on one atom near the clean slab's middle, which is only 4 Å under its outermost atoms, moved by their initial-state shifts to the mean of that element's atoms there.", "binding_energy_eV": {"Si 2p3/2": {"r²SCAN": 104.24, "HSE06": 104.29, "PBEsol": 104.34}}, "standard_deviation_of_those_atoms'_levels_in_r²SCAN_eV": {"Si": 0.17}, "electronic_permittivity_in_the_slab's_middle_in_r²SCAN": 12.6, "change_of_the_vacuum_level_from_the_clean_face's_in_r²SCAN_eV": 0.05}, "lines": [{"line": "F 1s", "atom": "F1", "which_is": "F, bonded to Si of the surface", "atoms_like_it_with_itself": 2, "bond_lengths_ang": {"surface Si": [1.61]}, "height_over_the_clean_face's_outermost_heavy_atom_ang": 1.2, "binding_energy_eV": {"r²SCAN": 690.45, "HSE06": 690.32, "PBEsol": 690.37}, "shifts": [{"from": "free XeF2's F bonded to Xe", "eV": {"r²SCAN": -0.9, "HSE06": -0.9, "PBEsol": -1.09}, "initial-state_part_in_r²SCAN_eV": 0.34, "final-state_part_in_r²SCAN_eV": -1.24}], "in_r²SCAN": {"bader_charge_without_and_with_the_hole_e": [-0.86, -0.06], "species'_gain_of_bader_electrons_with_the_hole": 0.17, "range_of_the_like_atoms'_initial-state_shifts_from_this_one_eV": [0.0, 0.23], "correction_for_the_hole's_images_already_included_eV": 2.54}}, {"line": "Xe 3d5/2", "atom": "Xe2", "which_is": "Xe (which has no bond to the surface)", "atoms_like_it_with_itself": 1, "height_over_the_clean_face's_outermost_heavy_atom_ang": 2.2, "binding_energy_eV": {"r²SCAN": 675.37, "HSE06": 675.35, "PBEsol": 675.27}, "shifts": [{"from": "free XeF2's Xe bonded to 2 F", "eV": {"r²SCAN": -4.25, "HSE06": -4.48, "PBEsol": -4.21}, "initial-state_part_in_r²SCAN_eV": -2.47, "final-state_part_in_r²SCAN_eV": -1.78}], "in_r²SCAN": {"bader_charge_without_and_with_the_hole_e": [0.04, 0.92], "species'_gain_of_bader_electrons_with_the_hole": 0.12, "correction_for_the_hole's_images_already_included_eV": 2.87}}, {"line": "Si 2p3/2", "atom": "Si3", "which_is": "surface Si bonded to 3 Si, and to F of the species", "atoms_like_it_with_itself": 2, "bond_lengths_ang": {"Si": [2.36, 2.36, 2.41], "species F": [1.61]}, "height_over_the_clean_face's_outermost_heavy_atom_ang": -0.3, "binding_energy_eV": {"r²SCAN": 105.27, "HSE06": 105.33, "PBEsol": 105.26}, "shifts": [{"from": "the substrate's own line", "eV": {"r²SCAN": 1.02, "HSE06": 1.03, "PBEsol": 0.92}, "initial-state_part_in_r²SCAN_eV": 0.6, "final-state_part_in_r²SCAN_eV": 0.42}], "in_r²SCAN": {"bader_charge_without_and_with_the_hole_e": [0.85, -0.24], "range_of_the_like_atoms'_initial-state_shifts_from_this_one_eV": [0.0, 0.28], "correction_for_the_hole's_images_already_included_eV": 2.32}}], "agreement_of_the_functionals": {"shifts_whose_sign_they_agree_on": 3, "shifts_whose_sign_they_disagree_on": 0, "their_mean_span": "0.20 eV, or 9% of the shifts' mean size"}, "clean_face's_top_atoms'_binding_energies_in_r²SCAN_eV": ["Si bonded to 3 Si, 0.0 Å deep: 103.74", "Si bonded to 4 Si, 1.5 Å deep: 104.27", "Si bonded to 3 Si, 0.7 Å deep: 104.46"], "structure": {"about": "In Å, with z along the outward normal. The atoms with lines are numbered, and the rest of the species and the slab's nearest atoms follow.", "cell_ang": [[10.872, 0.0, 0.0], [0.0, 10.872, 0.0], [0.0, 0.0, 22.0]], "atoms": ["F1 0.00 0.00 0.00", "Xe2 -4.87 4.89 0.98", "Si3 -0.37 0.37 -1.52", "F -2.47 2.47 0.01", "Si -2.08 2.08 -1.50", "Si 1.41 1.39 -2.68", "Si -1.39 -1.41 -2.68", "Si -1.24 3.91 -2.72", "Si -3.91 1.24 -2.72", "Si -6.04 6.04 -1.90", "Si -2.60 -0.08 -4.20", "Si 0.08 2.60 -4.20"]}, "run_times": ["the ground state of a slab in VASP, in PBEsol and then r²SCAN, with its answer to a field (75 atoms): 318 s on 16 vCPUs (Intel Xeon).", "the ground state of a slab in VASP, in PBEsol and then r²SCAN and then HSE06 (75 atoms): 353 s on 16 vCPUs (AMD EPYC).", "a core hole of a slab in VASP, in PBEsol and then r²SCAN, 3 runs (75 atoms): 170 to 222 s each on 16 vCPUs (AMD EPYC, Intel Xeon).", "a core hole of a slab in VASP, in PBEsol and then r²SCAN and then HSE06, 3 runs (75 atoms): 239 to 289 s each on 16 vCPUs (AMD EPYC, Intel Xeon)."]}